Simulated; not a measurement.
{"formula": "HfV(PO4)3", "space_group": "R3c", "property": "lattice thermal conductivity", "of": {"temperature_K": 600}, "method": {"name": "the phonons' Boltzmann equation with three-phonon, four-phonon and isotope scattering, and wave-like tunnelling between branches, on forces from r²SCAN", "program": "The DFT code, phono3py 4.13 and FourPhonon 1.3, with our own scripts for the force constants", "known_error": "In our tests near 300 K, some in PBEsol, crystals that were too anharmonic for this method or had imaginary modes came out at 0.3 to 4 times the measured value."}, "notes": ["The crystal is taken as perfectly ordered, and any mixing of its elements on one kind of site, as in a solid solution, would usually lower the conductivity, and greatly if their masses differ widely.", "An element's sites are numbered in the order in which the structure lists them.", "Wavevectors q are in the reciprocal axes of the conventional cell.", "The values leave out spin–orbit coupling.", "The remaining notes are on the crystal's structure and ground state.", "The gap in r²SCAN is typically 20 to 30% too narrow, by our tests."], "caution": "Some of these results are doubtful; see the notes after them.", "values": {"conductivity_W_per_m_K": null}, "structure": {"cell": {"a": 8.623, "c": 21.953}, "sites": [["Hf", "6a", 0, 0, -0.0052], ["V", "6a", 0, 0, 0.2172], ["P", "18b", 0.0673, 0.3771, 0.2754], ["O", "18b", 0.0125, 0.1917, 0.5521], ["O", "18b", 0.0599, 0.1943, 0.2644], ["O", "18b", 0.1279, 0.4564, 0.6178], ["O", "18b", 0.1873, 0.4643, 0.3313]], "relaxed_in": "r²SCAN", "starting_structure": "a guess, made by putting other elements into a known structure and scaling its cell"}, "ground_state": {"method": "r²SCAN", "program": "dft", "energy_above_hull_meV_per_atom": 51, "magnetic_order": "none"}, "notes_on_the_results": {"notes": ["The conductivity isn't settled, since at 600 K the calculated widths of its phonons are on average 27.1% of their frequencies, counting none as over 100%, and we trust this perturbation theory only up to 8%. Without four-phonon scattering, whose calculated rates are unsure once they are so high, the mean width would be 11.5%. The fitted force constants give no imaginary phonon.", "The solution itself came to 1.38 W/(m K), as a mean over directions. That and the figures below may be far off, and count as no values. In our tests, crystals that were too anharmonic mostly came out at 0.4 to 0.9 times their measured conductivities, but CuI at 4 times. The force constants were fitted to the forces in 48 randomly displaced supercells, with Born charges found by perturbation theory with r²SCAN.", "By direction, the solution came to 1.37 W/(m K) in the plane of a and b, and 1.40 along c.", "The heat capacity is 2.57 MJ/(m³ K). In displacements as large as classical thermal motion's, the cubic forces are 19% of the harmonic ones. The strongest bonds set that figure, which says little of a loosely held atom. Over all the modes, most of which carry little heat, the phonons' widths are on average 27.1% of their frequencies, and would be 11.5% without four-phonon scattering. Four-phonon collisions make 41% of the scattering of those that carry the heat.", "Half of the heat is carried by phonons below 214 cm⁻¹, and nine tenths below 577, in a spectrum that reaches 1289 and whose widest gap runs from 647 to 856. Half is carried by free paths of over 0.18 nm, in modes that hold 12% of the heat capacity. Half is carried by phonons that are faster than 1.4 km/s, and half by those that live longer than 0.15 ps. These medians follow whichever modes still carry the heat, so more scattering can raise them.", "By frequency, in steps of 100 cm⁻¹ from zero, the shares of the heat are 25, 24, 11, 14, 9, 8 and 4%, with 5% above 700. By branch, counted from the lowest at each wavevector, the first 6 carry 3, 6, 3, 2, 1 and 4%, and the other 96 together 80%.", "These are the 8 modes with the largest shares of the heat on this mesh of 225 wavevectors, each with its number of equivalent wavevectors, its frequency, speed and lifetime, and their joint share: branch 2 at q = (0, 1/5, 1/3), ×6, 27 cm⁻¹, 4.0 km/s, 0.66 ps, 4.6%; branch 3 at q = (0, 0, 1/3), ×2, 23 cm⁻¹, 4.2 km/s, 0.58 ps, 0.9%; branch 15 at q = (0, 2/5, 2/3), ×6, 131 cm⁻¹, 3.0 km/s, 0.21 ps, 0.5%; branch 2 at q = (2/5, 1/5, 1/3), ×12, 30 cm⁻¹, 2.9 km/s, 0.11 ps, 0.5%; branch 9 at q = (2/5, 1/5, 1/3), ×12, 97 cm⁻¹, 2.4 km/s, 0.15 ps, 0.5%; branch 6 at q = (1/5, 1/5, 2/3), ×12, 77 cm⁻¹, 2.9 km/s, 0.10 ps, 0.5%; branch 1 at q = (2/5, 0, 1/3), ×6, 22 cm⁻¹, 4.0 km/s, 0.10 ps, 0.5%; branch 6 at q = (1/5, 0, 0), ×6, 60 cm⁻¹, 5.1 km/s, 0.03 ps, 0.5%. The modes nearest Γ also stand for the longer waves that the mesh misses, so their shares, and those of the lowest frequencies, depend on the mesh. The four-phonon rates are sampled at random, so the lifetime and share of a mode that is scattered mostly that way can be far off.", "It would be 9% higher without four-phonon scattering, the same with one isotope of each element, and the same by relaxation times. Tunnelling between modes gives 93% of it, or 1.3 W/(m K), which is left out of the shares of the heat above. In grains of 100 nm, whose walls scatter every phonon, it is 1.38 W/(m K), or 100% as much. That includes 1.3 W/(m K) of tunnelling, which was calculated again with the walls' scattering added to the modes' widths. Of the heat in those grains, tunnelling aside, half is carried below 214 cm⁻¹ and nine tenths below 577, and the lowest three branches carry 13%. With tunnelling, the conductivity within such a grain is 1.37 W/(m K) along a, 1.37 along b and 1.40 along c. Tunnelling isn't calculated again for the mean values without four-phonon scattering and with one isotope of each element, but is held at 1.3 W/(m K).", "By the fitted force constants, the lowest optical mode at Γ is 25 cm⁻¹, with 90% of its kinetic energy on O (35% on O1 and 30% on O4); and the lowest mode of the waves that double the cell, at q = (1/2, 0, 1/2), is 14 cm⁻¹, with 73% of its kinetic energy on O (25% on O1 and 17% on O3), 14% on P and 12% on Hf. Under 40 cm⁻¹ the fit can be off by tens of cm⁻¹, and can hide a weak instability. A mode can be low because its atoms are heavy, so these shares needn't show which atom is held most loosely.", "At 600 K its phonons are strongly damped. Heat then also shifts their frequencies, which is left out, and can change the value by a third or more. The widths and the four-phonon share may be too high, and the conductivity too low, since the crystal has stiff bonds, with phonons up to 1289 cm⁻¹, and where such bonds swing, as in a molecular ion, this method can overstate four-phonon scattering.", "Its harmonic spectrum, by frozen waves, leaves it unsettled whether any mode is imaginary. The lowest came out at 14i cm⁻¹ at q = (1/2, 0, 1/2)."]}, "run_times": {"this_property": ["Drawing of randomly displaced supercells: 3 s on 4 vCPUs (AMD EPYC).", "r²SCAN single point, 52 runs: from 17 s (136 atoms, 4 k-points) to 2.6 min (170 atoms, 2×2×2 k-mesh) on 16 vCPUs, summing to 45 min.", "r²SCAN DFPT permittivity and Born charges with their ground state (34 atoms, 50 k-points, further k-points of its own for the field's response): 52 s on 16 vCPUs (Intel Xeon).", "phono3py and FourPhonon, phonon Boltzmann transport with three-phonon scattering and randomly sampled four-phonon processes, after a fit of force constants to given forces (34 atoms, 225 three-phonon q-points): 11 min on 16 vCPUs (Intel Xeon).", "Together these used 15 vCPU-hours."]}}